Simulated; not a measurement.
{"formula": "Li2BaMg2Si2", "space_group": "R-3m", "property": "Seebeck coefficient against doping and temperature", "of": {"carriers": "holes"}, "method": {"name": "Boltzmann equation at a constant relaxation time, on HSE06's bands with spin–orbit coupling, as our own script fitted them to its levels and r²SCAN's", "program": "The DFT code and BoltzTraP2 26.3.1", "known_error": "In our tests on five undoped semimetals at 300 K, it had the wrong sign in two, and missed the measured coefficients by 8 to 79 μV/K, while it gave another, Fe₂VAl, a false gap of about 1 eV. In later tests with the DFT code on ScAs and WSi₂, whose bands overlap by over 1 eV, it had the right signs, and missed their small coefficients by up to 7 μV/K. Our only test on a doped crystal whose bands overlap by over 0.1 eV in r²SCAN was Cu₃SbSe₄, which is really a semiconductor, and there it missed measured coefficients by up to 370 μV/K. Our checks add no k-points between the lines that a note describes, so a value can occasionally be off by several times what they show, above all where many bands cross near an edge, as in a supercell."}, "notes": ["The undoped values hang on the gap, and the coefficient above all on the assumption that electrons and holes have the same relaxation time.", "Each mass is that of one parabolic band with as many holes and the same conductivity or Seebeck coefficient. Those are of the holes alone, and count the undoped crystal's own among them.", "The values without an axis are for grains of all orientations side by side.", "While one sign of carrier conducts, the coefficient depends on how the relaxation time changes with energy, and not on its length. The second set of values has scattering in proportion to the density of states, which in doped crystals missed measurements by more, nearly always falling short, and sometimes had the wrong sign.", "Doping only moves the Fermi level in the static crystal's bands, which is crude at 10²¹ per cm³. Phonon drag and polarons are left out, and whether the crystal can be so doped or so heated isn't calculated."], "caution": "Some of these results are doubtful; see the notes after them.", "values": {"net_doping_per_cm3": [1e+18, 1e+19, 1e+20, 1e+21], "seebeck_coefficient_microvolt_per_K": {"300 K": [-36, 20, 104, 22], "600 K": [-35, -18, 96, 52], "900 K": [-35, -27, 48, 80]}, "seebeck_coefficient_with_scattering_by_density_of_states_microvolt_per_K": {"300 K": [-22, 15, 75, -5], "600 K": [-17, -7, 63, 5], "900 K": [-17, -13, 27, 18]}, "seebeck_coefficient_by_axis_microvolt_per_K": {"a": {"300 K": [27, 79, 106, 24], "600 K": [23, 39, 121, 53], "900 K": [19, 27, 90, 82]}, "c": {"300 K": [-166, -133, 91, 5], "600 K": [-156, -148, -15, 42], "900 K": [-151, -148, -95, 72]}}, "conductivity_over_relaxation_time_1e18_per_ohm_m_s": {"300 K": [2.1, 2.1, 6.5, 45], "600 K": [6.2, 6.2, 8.0, 44], "900 K": [11, 11, 12, 43]}, "conductivity_over_relaxation_time_by_axis_1e18_per_ohm_m_s": {"a": {"300 K": [2.1, 2.3, 8.4, 60], "600 K": [6.3, 6.4, 9.9, 59], "900 K": [12, 12, 14, 57]}, "c": {"300 K": [2.1, 1.7, 2.7, 16], "600 K": [6.0, 5.7, 4.3, 16], "900 K": [11, 10, 8.1, 16]}}, "undoped_seebeck_coefficient_microvolt_per_K": {"300 K": -43, "600 K": -36, "900 K": -35}, "undoped_seebeck_coefficient_with_scattering_by_density_of_states_microvolt_per_K": {"300 K": -26, "600 K": -18, "900 K": -17}, "undoped_seebeck_coefficient_by_axis_microvolt_per_K": {"a": {"300 K": 21, "600 K": 21, "900 K": 18}, "c": {"300 K": -168, "600 K": -156, "900 K": -152}}, "undoped_conductivity_over_relaxation_time_1e18_per_ohm_m_s": {"300 K": 2.1, "600 K": 6.2, "900 K": 11}, "undoped_conductivity_over_relaxation_time_by_axis_1e18_per_ohm_m_s": {"a": {"300 K": 2.1, "600 K": 6.3, "900 K": 12}, "c": {"300 K": 2.1, "600 K": 6.1, "900 K": 11}}, "undoped_carriers_of_each_sign_per_cm3": {"300 K": 1.4e+19, "600 K": 4.3e+19, "900 K": 8.6e+19}, "fermi_level_below_the_valence_band_top_eV": {"300 K": [0.01, 0.02, 0.09, 0.39], "600 K": [0.01, 0.01, 0.08, 0.38], "900 K": [0.01, 0.01, 0.06, 0.36]}, "conductivity_mass_in_electron_masses": {"300 K": [0.44, 0.44, 0.44, 0.63], "600 K": [0.45, 0.45, 0.46, 0.63], "900 K": [0.49, 0.49, 0.5, 0.65]}, "seebeck_mass_in_electron_masses": {"300 K": [0.89, 0.89, 0.86, 0.73], "600 K": [0.84, 0.84, 0.83, 0.87], "900 K": [0.83, 0.83, 0.83, 0.95]}, "highest_power_factor_over_relaxation_time_1e10_W_per_m_K2_s": {"300 K": 7.0, "600 K": 15, "900 K": 28}, "doping_at_that_power_factor_per_cm3": {"300 K": 1e+20, "600 K": 3e+20, "900 K": 1e+21}, "seebeck_coefficient_at_that_power_factor_microvolt_per_K": {"300 K": 102, "600 K": 95, "900 K": 80}, "with_a_coefficient_of_at_least_100_microvolt_per_K": {"highest_power_factor_over_relaxation_time_1e10_W_per_m_K2_s": {"600 K": 15, "900 K": 25}, "doping_at_that_power_factor_per_cm3": {"600 K": 3e+20, "900 K": 5e+20}, "seebeck_coefficient_at_that_power_factor_microvolt_per_K": {"600 K": 100, "900 K": 100}}, "gap_of_these_bands_eV": 0.0}, "structure": {"cell": {"a": 4.567, "c": 26.178}, "sites": [["Li", "6c", 0, 0, 0.4303], ["Ba", "3a", 0, 0, 0], ["Mg", "6c", 0, 0, 0.1357], ["Si", "6c", 0, 0, 0.2413]], "relaxed_in": "r²SCAN", "starting_structure": "a measured one from the Crystallography Open Database"}, "ground_state": {"method": "r²SCAN", "program": "dft", "energy_above_hull_meV_per_atom": 0, "magnetic_order": "none"}, "notes_on_the_results": {"notes": ["The bands are r²SCAN's, corrected by a fit to HSE06's own levels at 56 k-points. Near the edges the fit misses a point that is left out of it by about 1 meV, on average.", "The bands have next to no gap or overlap, against an overlap of 0.11 eV in r²SCAN with spin–orbit coupling. A narrow gap or an overlap can change much with the method, and these results with it.", "Within 0.3 eV of their top, the valence bands have maxima at Γ (one valley) and at Γ (one valley, 0.03 eV lower).", "The sums count the calculated bands' states within 1.2 eV of the band edges, with BoltzTraP2's limit on the Fermi function's argument (fd._FD_XMAX) set to 60. For the second set, our script finds the mean squared velocity at each energy in bins of 0.005 meV, on up to eight randomly shifted k-meshes.", "BoltzTraP2 interpolated the bands from 714 k-points that symmetry leaves distinct, and misses further points near the edges by about 2 meV. The crystal's lattice planes lie up to 8.7 Å apart, so each k-point near a band edge was put on a line of 16 across the zone, at right angles to those planes. As a check, the sums were repeated with lines of half as many, and with a Fourier series that is smoother from one line to the next, and on a coarser mesh of the interpolated bands, each time with other random shifts. That changes the given tables of Seebeck coefficients and conductivities by 2% or less, with a coefficient's size taken as at least 86 μV/K and at most 500.", "If the real crystal has a gap, even HSE06 may leave it too narrow or closed, since the structure was relaxed without one, which can move the bonds that set it.", "The undoped crystal's own electrons and holes change the coefficient by 10 μV/K or more up to 10¹⁹ per cm³ at 300 K, up to 10²⁰ at 600 K and up to 10²⁰ at 900 K, and the second set's often at heavier doping and lower temperature too. Those values, of which some even have their sign reversed, hang on the gap, and on giving electrons and holes the same relaxation time.", "The highest power factor is sought among the dopings of 10¹⁷ to 10²¹ per cm³ that give the coefficient the carriers' own sign, and leave the Fermi level within 0.5 eV of the gap. At 900 K it is still rising at one of those limits. At 600 and 900 K its coefficient is under 100 μV/K in size, so the carriers' own conduction of heat would leave a poor thermoelectric.", "The remaining notes are on the crystal's structure and ground state.", "The ground state's bands, in r²SCAN, touch or overlap only slightly, and that functional can close a real gap."]}, "run_times": {"this_property": ["r²SCAN+SOC single point with band energies, 5 runs (7 atoms, 392 k-points): from 7 s (bands at 25 k-points) to 23 s (bands at 126 k-points) on 16 vCPUs, summing to 64 s.", "Gaussian-process model of a hybrid's correction to the bands, 3 runs: 1 to 2 s each on 4 vCPUs (AMD EPYC), summing to 5 s.", "HSE06+SOC single point with band energies, 2 runs (7 atoms, 49 k-points, light settings): 2.3 min (bands at 20 k-points) and 2.3 min (bands at 28 k-points) on 16 vCPUs (Intel Xeon).", "r²SCAN+SOC single point with band energies, 3 runs (7 atoms, 392 k-points): from 13 s to 14 s (both of those: bands at 170 k-points) on 16 vCPUs (Intel Xeon), summing to 40 s.", "BoltzTraP2, band interpolation and Boltzmann transport, 4 runs (7 atoms, 7 bands): from 14 s to 37 s (both of those: 714 irreducible k-points) on 4 vCPUs (AMD EPYC), summing to 83 s.", "BoltzTraP2, band interpolation and search for valleys (7 atoms, 7 bands, 211 irreducible k-points): 6 s on 4 vCPUs (AMD EPYC).", "Together these used 1.8 vCPU-hours."]}}